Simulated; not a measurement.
{"formula": "Pb5Ge3O11", "space_group": "P3", "property": "the elastic constants, and the bulk, shear and Young's moduli", "method": {"name": "small strains, starting from the crystal as relaxed in PBE+D3", "program": "our DFT code", "run_in": "PBE+D3", "as_run": ["Our DFT code strained the relaxed crystal, in PBE+D3."], "in_general": "The cell is strained slightly along each independent direction, its atoms are relaxed, and the elastic constants are read from the stresses, in the ground state's own method and magnetic order. The moduli are Hill's means for a dense polycrystal at 0 K. They say how a perfect crystal gives at first, and nothing of when it yields or breaks. Our DFT code, VASP or ABINIT gives the forces and stresses, and our own scripts fit the constants to them. Outside our DFT code they also relax the atoms, and they correct VASP's stress for its cutoff."}, "notes": ["Our DFT code strained the relaxed crystal, in PBE+D3."], "structure": {"cell": {"a": 10.344, "c": 10.785}, "sites": [["Pb", "1a", 0, 0, 0], ["Pb", "1a", 0, 0, 0.3266], ["Pb", "1a", 0, 0, 0.6514], ["Pb", "1b", "1/3", "2/3", 0.325], ["Pb", "1b", "1/3", "2/3", 0.6636], ["Pb", "1b", "1/3", "2/3", 0.9895], ["Pb", "3d", 0.3937, 0.0626, 0.5086], ["Pb", "3d", 0.4054, 0.0754, 0.1461], ["Pb", "3d", 0.4106, 0.3345, 0.8392], ["Ge", "3d", 0.0549, 0.712, 0.1716], ["Ge", "3d", 0.0515, 0.325, 0.8307], ["Ge", "3d", 0.059, 0.7054, 0.475], ["O", "3d", 0.0196, 0.6159, 0.3218], ["O", "3d", 0.0789, 0.8358, 0.8583], ["O", "3d", 0.1531, 0.5228, 0.8275], ["O", "3d", 0.1777, 0.4302, 0.1607], ["O", "3d", 0.1751, 0.161, 0.489], ["O", "3d", 0.1894, 0.1473, 0.1633], ["O", "3d", 0.1952, 0.4543, 0.4808], ["O", "3d", 0.2947, 0.053, 0.6941], ["O", "3d", 0.3517, 0.0907, 0.9463], ["O", "3d", 0.4343, 0.4208, 0.0618], ["O", "3d", 0.4396, 0.4241, 0.5851]], "relaxed_in": "PBE+D3", "starting_structure": "a measured one from the Crystallography Open Database"}, "values": {"bulk_modulus_in_GPa": 29, "shear_modulus_in_GPa": 21, "Young's_modulus_in_GPa": 51}, "notes_on_the_results": {"notes": ["Elastic constants in GPa (atoms relaxed under strains of about 1%, x along a and y in the plane of a and b): C₁₁ = 54.5, C₁₂ = 18.0, C₁₃ = 8.8, C₃₃ = 79.2, C₄₄ = 19.4, C₁₄ = 0.0, C₁₅ = −0.9.", "A polycrystal, by Hill's mean: bulk modulus 28.7 GPa, shear modulus 21.0 GPa, Young's modulus 50.7 GPa, Poisson's ratio 0.21."]}, "run_times": {"this_calculation": ["Our DFT code, PBE+D3 relaxation in a fixed cell for the elastic constants, 5 runs (57 atoms, 18 k-points): from 33 s (4 steps) to 4.9 min (8 steps) on 16 vCPUs, summing to 11 min."]}}